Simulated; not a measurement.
{"title": "A matched pair for the selective deposition of Mo: MoCl₅, with butanal as the inhibitor, on Mo(110) and on SiOCH", "precursor": "MoCl₅ [molybdenum pentachloride]", "inhibitor": "butanal", "co-reactant": "H₂ [hydrogen]", "series": ["Selective deposition: MoCl₅ [molybdenum pentachloride], after each inhibitor, on two surfaces. The first is bare Mo(110), and the second is methylated amorphous SiO₂ (a model of SiOCH), with 2.8 Si–CH₃ and 1.4 OH per nm²", "Selective deposition: MoCl₅ [molybdenum pentachloride], after butanal, on two surfaces. The first is bare Mo(110), and the second is each member in turn"], "method": "Plane-wave PAW DFT, on periodic slabs. Learned potentials quenched any glass and proposed the poses and paths, and r²SCAN+rVV10 refined the lowest, so it gives the structures, bond lengths and charges. The other functionals' energies are single points on those structures, with hybrids only where the slab has a gap. A lower pose or path may exist, and only a few sorts of first reaction were searched. On a layer those were up to three sorts at what is left of the surface, and one attack on the inhibitor.", "known_errors": "Such calculations failed our test of whether they predict a measured selectivity. A kinetic rule, which we fixed beforehand, turned their energies into a call of growth on one surface, on the other, or with no selectivity. It was right for 22 of 50 published cases (44%), where always saying “no selectivity” is right for 25. Of the 25 selective cases it got 6 and had 3 backwards, and it called 9 of the other 25 selective. Where all the functionals agreed it was right for 19 of 38. On 24 further cases it got 11, as does that same guess. This tests the slabs, the energies and that rule together, and says nothing of any one energy's accuracy. The simpler comparisons of rates that are given here weren't tested themselves, and neither they nor the methods' agreement should be read as a forecast of whether or where a film grows. Each surface is one small, ideal patch, which is taken to stay as it is. A rate is that of the most reactive site that was found, however scarce, so a face with few such sites can seem as reactive as one with many. Steps, grain boundaries, dirt, later reactions, the precursor's decomposition in the gas and the growth of nuclei are left out, so a ratio of first steps' rates isn't a film's selectivity. This method's transition states missed our check against measurements: r²SCAN+rVV10 put 18 of 19, mostly of small molecules on silicon and metals, lower against the gas than experiments do, and was off by 0.38 eV on average (76% of their mean size, or 3.7 decades in a rate at 250 °C), and rev-vdW-DF2 by 0.30 eV (59%). A second check judged r²SCAN+rVV10's mean errors by pass marks that we fixed beforehand. Its measurements are mostly of small molecules, and its desorptions mostly of weakly bound ones, near 200 K. The 55 free-energy barriers to desorption from metals were 22% off, mostly too high, which passes, but is no better than guessing one value for all (rev-vdW-DF2 was 30% off, mostly too low, and misses). Without Au and Ag r²SCAN+rVV10's error is 32%, which would miss. The 31 on bare oxides and graphite were 18% off, which passes (rev-vdW-DF2 was 29% off, and misses). The 20 prefactors of desorption were 1.5 decades off, mostly too high, which only just passes, but is no better than guessing one value for all. The 16 free-energy barriers to a first reaction on metals were 26% off, mostly too low, which misses (rev-vdW-DF2 was 26% off, mostly too low, and misses). The 14 free-energy barriers to a layer's decomposition on metals were 51% off, mostly too high, which misses, and is no better than guessing one value for all (rev-vdW-DF2 was 50% off, and misses). The worst was four times too high, in a perfect layer that left its fragments no free site, and 3 more layers gave no value. The 10 chances that a precursor reacts at a collision were 4.2 decades off, too high in 8, which misses, and is no better than guessing one value for all (rev-vdW-DF2 was 4.0 decades off, too high in 8, and misses). About half of those references are our estimates from the dose that saturates a face, whereas the calculation is for its best site. The 12 chances that H₂ or CH₄ reacts at a collision with a metal were 1.6 decades off, too high in 12, which passes (rev-vdW-DF2 was 1.0 decades off, too high in 10, and passes). The 43 full layers' densities were 27% off, which misses. On metals the outcome was right for 42 of 43 molecules that react on heating, and 18 of 27 that leave whole, which misses. Another 5 of its slowest cases hadn't ended. No rate was checked for a precursor of Mo, Ru or Hf, on a native oxide, or for any precursor on a layer. The SiOCH slab may not be in its lowest form. ", "definitions": "Energies are electronic ones, in eV, with no zero-point term. A binding energy, a top and a reaction energy count from the surface and the molecule apart, and are negative where they lie lower. A reaction's top is its highest saddle, or what stands in for one, and its products may lie higher still. Its barrier is that top above the whole molecule's bound state, as it's given. No barrier was searched between that state and the gas or a path's start, so the desorption barrier is taken as the binding's size. A reaction's values are those of the site where its path was followed, and its product may lie lower at another. A table of the fastest reaction's rates takes each method's own fastest at each temperature. But on a layer each reaction's way in from the gas was followed too, and gives the top where it's the harder step. A layer's loss counts from the intact layer, with any co-reactant apart. It's that of one of the better-held molecules, so a weaker one may go sooner, and the last ones later. A method that has no value for it is given r²SCAN+rVV10's in the fates. Those and the uptakes are a freshly dosed layer's, before any co-reactant. A star marks what is bound to the surface, and ·H a molecule or ligand that has taken up a hydrogen.", "rates": {"about": "Rates are by transition-state theory, from each named method's energies on r²SCAN+rVV10's structures, with a value for each temperature. The spread is the range of the methods' logarithms. rev-vdW-DF2 and optB88-vdW are close kin, so their agreement shows little. Gases are ideal, with their translation, rigid rotation, symmetry number and spin. Calculated vibrations are r²SCAN+rVV10's harmonic ones, of the whole molecule and of the surface's light atoms that it engages. A small imaginary one counts as real, and any under 50 cm⁻¹ is raised to that. Vibrations from the clean face are r²SCAN+rVV10's harmonic ones for the same sort of state without the inhibitor, so they leave out any entropy that crowding takes. Estimated vibrations come from a rule of ours, which turns a gas's rigid motions into soft vibrations and is fitted to calculated ones, so their prefactors are only typical ones. On 919 calculated states, most of them outside that fit, it misses the free energy's thermal part by 12% on average (about 13-fold in a rate at 280 °C), and by far more with bulky ligands, so it's shifted to match a like calculated state where there is one. Every site is taken to cover 0.2 nm², to match the calculated one, to ignore its neighbours and to trap each molecule that strikes it while it's empty. Desorption follows from that by detailed balance. “At once” marks a constant over kT/h, about 10¹³ s⁻¹, where this theory fails and no spread is given. A reaction's rate is how fast an unreacted site is converted for good, if that were its only reaction. A product can fall back until its by-product leaves, or until a further step uses it up, which is assumed to take a second. Only the time that a site spends unreacted is counted, unless a reaction's note says otherwise, so a rate can exceed that step's. A reaction with no barrier, whose product lies below the bound molecule, is taken straight from the gas, with no wait as that molecule, so its rate is an upper limit. A layer's group that leaves as a molecule counts as lost only once it's in the gas. An H atom that splits off an arriving molecule on a metal is assumed not to return. The rate includes the wait for a molecule, so it can't exceed the collisions, and methods that all reach that limit may still differ on the barrier. Tunnelling, other conformers and a weakly bound molecule's free gliding are left out, so the spread isn't the whole error. These are single steps on an ideal face, and not rates of growth.", "celsius": [250, 400, 550], "pressures_Pa": {"precursor": 10, "inhibitor": 100, "co-reactant": 100}}, "surfaces": {"Mo(110)": {"is": "bare Mo(110)", "work_function_eV": {"r²SCAN+rVV10": 4.74}}, "SiOCH": {"is": "methylated amorphous SiO₂ (a model of SiOCH), with 2.8 Si–CH₃ and 1.4 OH per nm²", "note": "This is one patch of 1.5 nm² of one glass, whose sites differ from each other and from other patches'. It has strained small rings, and hollows about 5 Å deep. Its methyls are all on top, where a real low-k film also has them inside, and often pores.", "slab's_band_edges_from_the_vacuum_eV": {"r²SCAN+rVV10": {"highest_filled": -7.73, "lowest_empty": -1.43}, "HSE06-D3(BJ)": {"highest_filled": -8.57, "lowest_empty": -1.24}}}}, "precursor_on_the_clean_surfaces": {"Mo(110)": {"cell": "1.12 nm², 64 atoms before the gas, 3×3 k-points and 510 eV", "doubts": ["Some of these results are doubtful; see the notes after them."], "whole_molecule": {"held_by": "4 bonds between its Mo and the face's Mo and 8 bonds between its Cl and the face's Mo", "shortest_distances_Å": {"its Mo to the face's Mo": 2.58, "its Cl to the face's Mo": 2.41}, "its_most_stretched_bond": "Mo–Cl, by 16%", "bader_charge_of_the_bound_molecule_e": -1.8, "binding_energy_eV": {"r²SCAN+rVV10": -6.78, "rev-vdW-DF2": -6.31, "optB88-vdW": -6.23, "spread": "0.55 eV (8%)"}, "vibrations": "calculated", "desorption": {"log10_prefactor_per_second_at_400_C": 17.4, "log10_rate_constant_per_second": {"r²SCAN+rVV10": [-46.6, -32.3, -23.3], "rev-vdW-DF2": [-42.0, -28.8, -20.4], "optB88-vdW": [-41.3, -28.2, -19.9], "spread": [5.3, 4.1, 3.4]}}}, "fastest_reaction_by_r²SCAN+rVV10_at_400_C": {"equation": "MoCl₅ → MoCl₄* + Cl*", "doubts": ["Some of these results are doubtful; see the notes after them."], "sort": "scission of its Mo–Cl bond", "bader_charge_of_the_gas's_atoms_at_its_end_e": -2.19, "reaction_energy_eV": {"r²SCAN+rVV10": -7.56, "rev-vdW-DF2": -6.98, "optB88-vdW": -6.85, "spread": "0.71 eV (9%)"}, "vibrations": "calculated", "notes_on_the_results": {"doubts": ["No barrier was found on the path to its product, so its rate is an upper limit."]}}, "notes_on_the_results": {"doubts": ["The search for poses also met a reacted state (MoCl₅ → MoCl₃* + Cl* + Cl*) at about -7.7 eV in r²SCAN+rVV10, below the bound molecule and every product on the surface that is given. No path to it is given, so the molecule may be held more firmly than these values and rates suggest."]}}, "SiOCH": {"cell": "1.45 nm², 109 atoms before the gas, 1×1 k-points and 540 eV", "whole_molecule": {"held_by": "1 bond between its Mo and the face's O and 1 hydrogen bond between its Cl and the face's H", "shortest_distances_Å": {"its Mo to the face's O": 2.27, "its Cl to the face's H": 2.47}, "its_most_stretched_bond": "Mo–Cl, by 5%", "bader_charge_of_the_bound_molecule_e": -0.06, "binding_energy_eV": {"r²SCAN+rVV10": -0.8, "rev-vdW-DF2": -0.65, "optB88-vdW": -0.86, "HSE06-D3(BJ)": -0.87, "spread": "0.22 eV (27%)"}, "vibrations": "calculated", "desorption": {"log10_prefactor_per_second_at_400_C": 17.2, "log10_rate_constant_per_second": {"r²SCAN+rVV10": [10.8, 12.3, 13.1], "rev-vdW-DF2": [12.3, "at once", "at once"], "optB88-vdW": [10.3, 11.8, 12.8], "HSE06-D3(BJ)": [10.1, 11.7, 12.7], "spread": [2.2, null, null]}}}, "fastest_reaction_by_r²SCAN+rVV10_at_400_C": {"equation": "O–H* + MoCl₅ → O–MoCl₄* + HCl", "sort": "exchange of its Cl with the face's O–H", "lengths_at_its_top_Å": {"O–H, parting": 1.3, "H–Cl, forming": 1.47, "Mo–O, forming": 1.99}, "reaction_energy_with_the_by_product_in_the_gas_eV": {"r²SCAN+rVV10": -0.33, "rev-vdW-DF2": -0.28, "optB88-vdW": -0.42, "HSE06-D3(BJ)": -0.54, "spread": "0.26 eV (79%)"}, "desorption_barrier_of_the_by_product_eV": {"r²SCAN+rVV10": 0.28, "rev-vdW-DF2": 0.27, "optB88-vdW": 0.37, "HSE06-D3(BJ)": 0.33, "spread": "0.10 eV (36%)"}, "vibrations": "calculated", "log10_prefactor_per_second_at_400_C": 12.5}}}, "inhibitor_on_the_clean_surfaces": {"Mo(110)": {"cell": "1.12 nm², 64 atoms before the gas, 3×3 k-points and 540 eV", "whole_molecule": {"held_by": "2 bonds between its O and the face's Mo and 4 bonds between its C and the face's Mo", "shortest_distances_Å": {"its O to the face's Mo": 2.08, "its C to the face's Mo": 2.26}, "its_most_stretched_bond": "C–O, by 18%", "bader_charge_of_the_bound_molecule_e": -1.02, "binding_energy_eV": {"r²SCAN+rVV10": -2.6, "rev-vdW-DF2": -2.31, "optB88-vdW": -2.25, "spread": "0.35 eV (13%)"}, "vibrations": "calculated", "desorption": {"log10_prefactor_per_second_at_400_C": 18.4, "log10_rate_constant_per_second": {"r²SCAN+rVV10": [-6.2, -0.7, 2.7], "rev-vdW-DF2": [-3.4, 1.5, 4.5], "optB88-vdW": [-2.9, 1.9, 4.9], "spread": [3.3, 2.6, 2.2]}}}, "fastest_reaction_by_r²SCAN+rVV10_at_400_C": {"equation": "butanal → C₄H₇O* + H*, by C–H scission", "doubts": ["Some of these results are doubtful; see the notes after them."], "sort": "scission of one of its C–H bonds", "lengths_at_its_top_Å": {"C–H, parting": 1.58}, "bader_charge_of_the_gas's_atoms_at_its_end_e": -1.55, "reaction_energy_eV": {"r²SCAN+rVV10": -2.87, "rev-vdW-DF2": -2.55, "optB88-vdW": -2.48, "spread": "0.39 eV (14%)"}, "vibrations": "calculated", "log10_prefactor_per_second_at_400_C": 13.2, "notes_on_the_results": {"doubts": ["By r²SCAN+rVV10 at 400 °C its H could return within a second, so its rate holds only if that H is carried off."]}}}, "SiOCH": {"cell": "1.45 nm², 109 atoms before the gas, 1×1 k-points and 540 eV", "whole_molecule": {"held_by": "1 hydrogen bond between its O and the face's H", "shortest_distances_Å": {"its O to the face's H": 1.72}, "bader_charge_of_the_bound_molecule_e": 0.03, "binding_energy_eV": {"r²SCAN+rVV10": -0.84, "rev-vdW-DF2": -0.8, "optB88-vdW": -1.0, "HSE06-D3(BJ)": -0.9, "ωB97M-V": -0.87, "spread": "0.20 eV (24%)"}, "vibrations": "calculated", "desorption": {"log10_prefactor_per_second_at_400_C": 17.1, "log10_rate_constant_per_second": {"r²SCAN+rVV10": [10.3, 11.9, 12.8], "rev-vdW-DF2": [10.8, 12.2, 13.1], "optB88-vdW": [8.8, 10.7, 11.8], "HSE06-D3(BJ)": [9.8, 11.5, 12.5], "ωB97M-V": [10.1, 11.7, 12.7], "spread": [2.0, 1.5, 1.3]}}}, "fastest_reaction_by_r²SCAN+rVV10_at_400_C": {"equation": "O–H* + butanal → O–(butanal·H)*", "doubts": ["Some of these results are doubtful; see the notes after them."], "sort": "addition of the face's O–H across its C=O bond", "lengths_at_its_top_Å": {"O–H, parting": 1.73, "H–O, forming": 1.01, "C–O, forming": 2.22}, "bader_charge_of_the_gas's_atoms_at_its_end_e": 0.02, "reaction_energy_eV": {"r²SCAN+rVV10": -0.83, "rev-vdW-DF2": -0.73, "optB88-vdW": -0.87, "HSE06-D3(BJ)": -0.9, "ωB97M-V": -0.85, "spread": "0.17 eV (20%)"}, "vibrations": "calculated", "log10_prefactor_per_second_at_400_C": 12.2, "notes_on_the_results": {"doubts": ["By r²SCAN+rVV10 at 400 °C its product mostly falls back, so its rate rests on the assumed further step, and would be higher if that is quicker."]}}, "other_reactions": [{"equation": "butanal → C₄H₈O(CH₃)*, with what it took from the face in brackets", "r²SCAN+rVV10": {"reaction_energy_eV": -1.7}}]}}, "inhibitor_layers": {"Mo(110)": {"form": "a layer of C₄H₇O from butanal, held by O–Mo and C–Mo bonds (butanal → C₄H₇O* + ½ H₂)", "molecules_in_the_cell": 9, "molecules_per_nm2": 5.9, "height_Å": 5.9, "bonds_to_the_face": {"C–Mo": {"for_each_molecule": 2.0, "mean_Å": 2.39}, "O–Mo": {"for_each_molecule": 2.4, "mean_Å": 2.19}}, "share_of_the_face_hidden_from_above": 1.0, "widest_opening_from_above_Å": 0.3, "widest_opening_with_one_missing_Å": 0.4, "energy_of_adding_the_first_eV": {"r²SCAN+rVV10": -2.38, "rev-vdW-DF2": -2.19, "optB88-vdW": -2.13, "spread": "0.25 eV (11%)"}, "loss_by_H₂": {"equation": "C₄H₇O* + H₂ → butanal + H*", "doubts": ["Some of these results are doubtful; see the notes after them."], "reaction_energy_with_the_by_product_in_the_gas_eV": {"r²SCAN+rVV10": 0.95, "rev-vdW-DF2": 0.86, "optB88-vdW": 1.01, "spread": "0.15 eV (16%)"}, "vibrations": "calculated", "log10_rate_per_molecule_per_second": {"r²SCAN+rVV10": [-3.7, -1.8, -0.6], "rev-vdW-DF2": [-4.6, -2.5, -1.1], "optB88-vdW": [-3.6, -1.7, -0.5], "spread": [1.0, 0.8, 0.6]}, "notes_on_the_results": {"doubts": ["Its saddle is very loose, or another motion's.", "This is of H₂'s binding. No bound state of the whole molecule was found.", "The layer is crowded, in that its weakest molecule gains 1.8 eV less than a lone one in r²SCAN+rVV10. Any one molecule's loss can relieve that, so a fast loss may only thin the layer."]}}}, "SiOCH": {"no_layer": "No layer was built, since by r²SCAN+rVV10 the whole molecule leaves within a second even at 100 °C, and no reaction that was found would leave a lasting product within an hour at 1 kPa and up to 400 °C."}}, "precursor_on_a_layer_with_one_molecule_missing": {"Mo(110)": {"cell": "1.54 nm², with 184 atoms in the slab and its layer, 2×2 k-points and a cutoff of 540 eV", "doubts": ["Some of these results are doubtful; see the notes after them."], "whole_molecule": {"held_by": "the charge that it has traded with the surface, with no bond or hydrogen bond, going by distances", "shortest_distances_Å": {"its Cl to an inhibitor's H": 2.66}, "height_of_its_Mo_above_the_undisturbed_layer's_highest_heavy_atom_Å": 1.1, "bader_charge_of_the_bound_molecule_e": -0.81, "binding_energy_eV": {"r²SCAN+rVV10": -1.83, "rev-vdW-DF2": -1.4, "optB88-vdW": -1.67, "spread": "0.43 eV (23%)"}, "vibrations": "estimated", "desorption": {"log10_prefactor_per_second_at_400_C": 16.8, "log10_rate_constant_per_second": {"r²SCAN+rVV10": [0.6, 4.2, 6.5], "rev-vdW-DF2": [4.7, 7.5, 9.1], "optB88-vdW": [2.2, 5.5, 7.5], "spread": [4.1, 3.3, 2.6]}}}, "fastest_reaction_by_r²SCAN+rVV10_at_400_C": {"doubts": ["Some of these results are doubtful; see the notes after them."], "sort": "scission of its Mo–Cl bond", "reaction_energy_eV": {"r²SCAN+rVV10": -2.86, "rev-vdW-DF2": -2.04, "optB88-vdW": -2.21, "spread": "0.82 eV (29%)"}, "vibrations": "from the clean face and estimated", "log10_prefactor_per_second_at_400_C": 12.4, "notes_on_the_results": {"doubts": ["A constrained structure stands in for its transition state, so its rate is rough.", "Its top is a structure with the whole precursor held where its way in between the inhibitors was hardest in the learned potential. That top, and so the barrier, are those of getting in between the inhibitors, and not of the change in bonds.", "The search moved inhibitors by up to 1.9 Å across the face, and the energies include that. No barrier to those moves was calculated, so the layer may block more than this shows.", "Other bonds changed too, or an inhibitor was pushed up, and the energies include that."]}}, "notes_on_the_results": {"doubts": ["The bound precursor is partly or wholly an ion, with no bond to the face or the layer. Such ions repel, so this binding holds only for about one to a cell, and doesn't show that they would fill the sites. No hybrid checked that transfer of charge, which semilocal functionals tend to overstate."]}}}, "comparison": {"about": "These are calculated steps on ideal slabs, and no forecast of whether or where a film grows, even where the methods agree. A rule that we built on such steps called 22 of 50 published cases of selective deposition rightly (44%), where always saying “no selectivity” gets 25. What follows comes from the same states as the rates above. The precursor's uptake is how often an empty site gains it for at least a second. Where the bound molecule stays that long, every collision is assumed to count, less any that a calculated saddle before that state turns back. Otherwise it's the collisions times the chance of its likeliest reaction that leaves its central atom there. It has a range where a product can fall back or carry that atom off, or where the whole molecule, if it ignored its neighbours, would fill most sites but leaves within a second, as the further step that uses that state up takes a second or no time. Where r²SCAN+rVV10 has a by-product leave within that second, its calculated exit is the further step, and gives no range. By our own criterion the inhibitor stays where a lone molecule takes the layer's form within 100 s at 100 Pa, and then can't return to the gas within a second. A form that loses an H to a metal, or an acidic one to a bare metallic nitride's N or a metal's adsorbed O (whose hop to the metal is assumed), stays instead unless it's over 0.2 eV uphill in free energy, with that H adsorbed or gone as H₂ at 0.1 Pa, and always where we lack the H's energy. The layer is then taken to be complete, unless heat removes one of its molecules, or takes one over the top of a scission on a metal (other than a β hydrogen's), within a second, which may only thin it, and the precursor then has no rate. Nor has it where a form that wouldn't last crosses such a top, or loses one of two fragments other than H, sooner than it returns to the gas. Otherwise, where no form stays the surface is taken to be clean, though a few molecules may still break there, and where only another form does, whose layer wasn't calculated, the precursor has no rate. A layer is full by our own cut-off on what a further molecule gains, and a missing molecule's site is as it was before the inhibitor came. Further bonds, cross-links and reactions of a molecule's leftover ligands are left out, and only a few sorts of loss were searched. A form that has given off a by-product is assumed not to return, though on a hydroxylated oxide it might, by taking a neighbouring OH's proton.", "the_inhibitor's_fate": {"Mo(110)": {"note": "These leave out its decomposition, which has no calculated rate.", "r²SCAN+rVV10": ["stays unless it decomposes", "stays but may not fill its layer", "stays but may not fill its layer"], "rev-vdW-DF2": ["stays but may not fill its layer", "stays but may not fill its layer", "stays but may not fill its layer"], "optB88-vdW": ["stays but may not fill its layer", "stays but may not fill its layer", "stays but may not fill its layer"]}, "SiOCH": {"r²SCAN+rVV10": ["reacts too slowly to stay", "reacts too slowly to stay", "reacts too slowly to stay"], "rev-vdW-DF2": ["reacts too slowly to stay", "reacts too slowly to stay", "reacts too slowly to stay"], "optB88-vdW": ["reacts too slowly to stay", "reacts too slowly to stay", "reacts too slowly to stay"], "HSE06-D3(BJ)": ["reacts too slowly to stay", "reacts too slowly to stay", "reacts too slowly to stay"], "ωB97M-V": ["reacts too slowly to stay", "reacts too slowly to stay", "reacts too slowly to stay"]}}, "log10_of_the_precursor's_uptake_on_Mo(110)_over_that_on_SiOCH": {"without the inhibitor": {"r²SCAN+rVV10": [3.3, 3.7, 3.9], "rev-vdW-DF2": [4.2, 4.3, 4.4], "optB88-vdW": [2.3, 2.9, 3.2], "spread": [1.9, 1.4, 1.2]}}, "at_400_C": {"the inhibitor": "By r²SCAN+rVV10, on Mo(110) the inhibitor stays but may not fill its layer, and on SiOCH it reacts too slowly to stay. On Mo(110) H₂ removes a better-held molecule of the layer in very roughly 10^2 s (C₄H₇O* + H₂ → butanal + H*, +0.9 eV), which may only thin it, as it's crowded. What that leaves can differ from the calculated gap. On Mo(110) the full layer's free energy is about 0.4 eV a cell above that of 6 of its 9 molecules, with its by-product at 0.1 Pa, so it may not fill. On Mo(110) no rate is given for the layer's loss by heat. The film's own surface is like Mo(110), so in this model further doses of the inhibitor would fare on the film as they do there.", "without the inhibitor": "By r²SCAN+rVV10, on Mo(110) the precursor binds by 6.8 eV and stays, and is assumed to be taken up at every collision, which is an upper limit, as any barrier on its way in is left out. On SiOCH the precursor is taken up by reacting (O–H* + MoCl₅ → O–MoCl₄* + HCl), at about 10^0 s⁻¹. Its calculated uptake is at least tenfold faster on Mo(110) by all 3 methods. It's over 1 s⁻¹ on both by r²SCAN+rVV10 and optB88-vdW."}}, "run_times": {"about": "Measured hours of all the calculations that this pair draws on, most of which other records share. A card is a GPU.", "programs": ["dft", "dft", "PET-MAD-S 1.6.0", "simple-dftd3 1.7"], "r²SCAN+rVV10": {"core_hours": 1443.35, "card_hours": 0.29}, "rev-vdW-DF2": {"core_hours": 226.06}, "optB88-vdW": {"core_hours": 177.06}, "HSE06-D3(BJ)": {"core_hours": 0.11, "card_hours": 0.06}, "ωB97M-V": {"core_hours": 0.21, "card_hours": 0.07}, "searches, and other runs": {"core_hours": 474.16, "card_hours": 0.17}}}